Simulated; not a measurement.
{"property": "core-level binding energies and their shifts (XPS)", "surface": "hydroxylated monoclinic ZrO₂(-111), with 4.5 bridging OH per nm²", "species": "What this step leaves on the surface.", "step": "Co-reactant's ligand exchange, on hydroxylated monoclinic ZrO₂(-111), with 4.5 bridging OH per nm²: first Zr(NEtMe)₄ binds at O–H and loses NEtMe as HNEtMe; and in this step H₂O replaces the grafted group's NEtMe with OH, releasing HNEtMe", "equation": "O–Zr(NEtMe)₃* + H₂O → O–Zr(NEtMe)₂(OH)* + HNEtMe", "notation": "A star marks what is bound to the surface. The atoms before a grafted atom count the surface's hydrogens that its ligands have taken, and it may be bonded to more. NEtMe is ethylmethylamido.", "molecules": ["Zr(NEtMe)₄, tetrakis(ethylmethylamido)zirconium (TEMAZ)", "H₂O, water", "HNEtMe, ethylmethylamine"], "structure_from": "r²SCAN+rVV10 in our DFT code relaxed it, after a search with a learned potential. In that functional the step's energy is -0.86 eV, where a negative one is downhill. That doesn't show that the step occurs, and the product may have lower forms.", "series": ["Core levels after a step on several surfaces: first Zr(NEtMe)₄ binds at X–H and loses NEtMe as HNEtMe; and in this step H₂O replaces the grafted group's NEtMe with OH, releasing HNEtMe, changing the surface", "Core levels after a step on hydroxylated monoclinic ZrO₂(-111), with 4.5 bridging OH per nm²: first ZrL₄ binds at O–H and loses L as HL; and in this step H₂O replaces the grafted group's L with OH, releasing HL, changing the ligand L", "Core levels after a step on hydroxylated monoclinic ZrO₂(-111), with 4.5 bridging OH per nm²: H₂O replaces one NEtMe of grafted Zr(NEtMe)₄, changing the number of ligands lost to the surface before"], "slab": "The slab was cut from the bulk crystal, with 3 trilayers, of which the lowest is held. Water was split on it, at places that were sought with the learned potential PET-MAD and ranked in r²SCAN+rVV10. Its back has the same ending, which is held too. Here its cell has 79 O, 37 Zr, 28 H, 6 C and 2 N in all, on 1.33 nm², which makes 0.75 of the added species per nm². Every OH bridges two Zr, whereas half of those on the like face of HfO₂ are terminal, so the two differ in their sites as well as their cation.", "definition": "A binding energy is the energy that takes one electron out of that atom's core shell, with the other electrons relaxed and the nuclei held, as in the main line of an X-ray photoelectron spectrum (XPS). It counts from the clean face's vacuum level, with the substrate's own lines held where they are on the clean face, as spectra are aligned in practice. A measured spectrum counts from the sample's Fermi level, and so lies several eV lower, so it's the distances between the lines here, the substrate's included, that compare with one. A shift is this line less the other, so that a positive one is a higher binding energy. Its initial-state part is the change in the depth of the shell's Kohn–Sham level without a hole, and its final-state part is the rest, which is negative where the hole is better screened. Satellites, multiplets and vibrations are left out.", "method": "Plane-wave PAW DFT in VASP 6.6.1, in r²SCAN, HSE06 and PBEsol, all on that one structure, with a cutoff of 450 eV, real-space projectors, Gaussian smearing of 0.05 eV, the Γ point, and the Coulomb kernel cut off across the vacuum. The PAW files are O, Zr_sv, H, C and N_GW. Each energy is the difference of two self-consistent total energies, with and without the hole (ΔSCF). The hole is spherical and has no spin, and the rest of the core is frozen. The runs have no spin. The electron leaves the slab. Our own classical correction turns the thin slab, with a hole in every cell, into a thick solid with one hole. It treats the hole as a charge in a layered dielectric (after Komsa and Pasquarello, Phys. Rev. Lett. 110, 095505, 2013), whose permittivity is the slab's own answer to a field in r²SCAN. With a hole the bands' fillings are held, with few or no empty bands, so VASP's warnings of too few bands and of their order are expected. The energy is minimised until a step gains under 3 meV, or for at most 16 steps (twice, if those still gain over 30), in PBEsol from the ground state's orbitals, and then in each other functional from the last one's. That aims at the state which grows out of the ground state, though where the hole pulls an empty level down, electrons can drift into it. Charges are Bader's, from critic2, and count the hole's own. They're only a rough guide to a shift, since a hole makes its atom's basin swell, and the border between two atoms of one element moves easily. So a species' gain of Bader electrons overstates what the hole draws from the slab, most of all where its atom is bonded to the surface. A bond here is a distance within about 0.4 Å of the sum of two covalent radii.", "scale": "The calculation gives only differences, so each functional is made to match one measured line of each element, which no shift depends on: Zr 3d5/2 at 178.8 eV from the Fermi level in zirconium (as given by the X-Ray Data Booklet), with HSE06 made to match r²SCAN on ZrCl4 gas instead; O 1s at 539.9 eV in H2O gas (as given by Ozaki et al., 2016); N 1s at 405.52 eV in NH3 gas (as given by Jana and Herbert, 2023); C 1s at 290.84 eV in CH4 gas (as given by Wang and Chong, 2025). ", "known_errors": "Our lab check was on OH, water and small molecules on oxides, half of them on TiO₂. r²SCAN missed 14 measured shifts between two lines of one element in one sample by 0.30 eV on average, or 11% of their mean size (HSE06 by 0.31 eV and PBEsol by 0.29 eV), and by 1.1 at most, and had the right sign in 14 of the 14 of 0.2 eV or more. It missed 4 distances between lines of unlike elements by 0.34 eV on average, or 0.16% (HSE06 by 0.26 eV and PBEsol by 0.53 eV), and by 0.5 at most. That met our own marks. It had no case like this one, with such a species on this sort of substrate, so these values' errors may be larger. A transition metal's own line in a compound is less sure: r²SCAN missed 6 measured shifts of Ti, Cr, Fe and Co between gases by 0.45 eV on average, or 18% (HSE06 by 0.30 eV). The scale of Zr is set in a metallic crystal, and carries over to other materials less well. On such scales r²SCAN's binding energies of gases were off from measurements by -0.1 to +0.1 eV for Sn, -1.2 to -0.3 eV for Ti, -1.1 to -0.3 eV for Cr, +0.3 to +0.4 eV for Fe and +0.2 to +0.9 eV for Co (at most 0.3%), and no other element was tested. A distance between such a line and another element's has that error too, and shifts between like compounds should be surer. On the molecules by which we chose the PAW files, r²SCAN's shifts differed on average from those of all-electron PySCF, whose whole core relaxes, by 0.05 eV for Zr (2%; 4 molecules; 0.05 eV in the final-state part alone), 0.03 eV for O (2%; 8 molecules; 0.05 eV in the final-state part alone), 0.04 eV for N (1%; 8 molecules; 0.02 eV in the final-state part alone) and 0.05 eV for C (1%; 10 molecules; 0.03 eV in the final-state part alone). In tests on a few insulators and semiconductors, a line moved by 0.03 eV on average and 0.16 at most with the holes twice as far apart, at the same coverage (21 holes, in PBEsol); by 0.03 eV on average and 0.10 at most with a thicker slab (9 holes, in PBEsol); by 0.01 eV on average and 0.08 at most with a finer k-mesh (15 holes, in PBEsol); by 0.03 eV on average and 0.13 at most with a cutoff of 600 eV and exact projectors (9 holes, in r²SCAN). Between our thin slabs of one compound, the distance of the substrate's own lines from each other varies by up to about 0.4 eV (0.7 in SrTiO₃). No shift of a surface species from a free molecule was checked against measurements, and such a one also has the error of the face's vacuum level. The lines are for this coverage, and include the field of the species in the other cells. In three PBEsol tests outside metals, a quarter of the coverage moved a line by 0.14 to 0.37 eV, or 14 to 27% of the species' change to the vacuum level. A line also depends on its structure: bonds 0.02 Å shorter moved one molecule's Hf 4f by 0.22 eV.", "substrate": {"about": "Its own lines are of a hole on one atom near the clean slab's middle, which is only 5 Å under its outermost atoms, moved by their initial-state shifts to the mean of that element's atoms there.", "binding_energy_eV": {"Zr 3d5/2": {"r²SCAN": 186.1, "HSE06": 186.12, "PBEsol": 185.78}, "O 1s": {"r²SCAN": 534.66, "HSE06": 534.63, "PBEsol": 534.83}}, "standard_deviation_of_those_atoms'_levels_in_r²SCAN_eV": {"Zr": 0.05, "O": 0.22}, "electronic_permittivity_in_the_slab's_middle_in_r²SCAN": 4.9, "change_of_the_vacuum_level_from_the_clean_face's_in_r²SCAN_eV": -0.37}, "lines": [{"line": "Zr 3d5/2", "atom": "Zr1", "which_is": "Zr in C6H17N2OZr, bonded to 2 N and O, and to 2 O of the surface", "atoms_like_it_with_itself": 1, "bond_lengths_ang": {"N": [2.09, 2.21], "O": [2.09], "surface O": [1.91, 2.2]}, "height_over_the_clean_face's_outermost_heavy_atom_ang": 1.2, "binding_energy_eV": {"r²SCAN": 185.59, "HSE06": 185.6, "PBEsol": 185.31}, "shifts": [{"from": "the substrate's own line", "eV": {"r²SCAN": -0.51, "HSE06": -0.53, "PBEsol": -0.47}, "initial-state_part_in_r²SCAN_eV": -0.62, "final-state_part_in_r²SCAN_eV": 0.11}, {"from": "free Zr(NEtMe)4's Zr bonded to 4 N", "eV": {"r²SCAN": 0.44, "HSE06": 0.44, "PBEsol": 0.44}, "initial-state_part_in_r²SCAN_eV": 1.11, "final-state_part_in_r²SCAN_eV": -0.67}], "in_r²SCAN": {"bader_charge_without_and_with_the_hole_e": [2.48, 2.45], "species'_gain_of_bader_electrons_with_the_hole": 0.42, "correction_for_the_hole's_images_already_included_eV": 2.75}}, {"line": "O 1s", "atom": "O2", "which_is": "O in C6H17N2OZr, bonded to H and Zr, and to Zr of the surface", "atoms_like_it_with_itself": 1, "bond_lengths_ang": {"H": [0.96], "Zr": [2.09], "surface Zr": [2.25]}, "height_over_the_clean_face's_outermost_heavy_atom_ang": 0.7, "binding_energy_eV": {"r²SCAN": 536.53, "HSE06": 536.54, "PBEsol": 536.54}, "shifts": [{"from": "the substrate's own line", "eV": {"r²SCAN": 1.87, "HSE06": 1.91, "PBEsol": 1.71}, "initial-state_part_in_r²SCAN_eV": 0.76, "final-state_part_in_r²SCAN_eV": 1.11}, {"from": "free H2O's O bonded to 2 H", "eV": {"r²SCAN": -3.37, "HSE06": -3.36, "PBEsol": -3.36}, "initial-state_part_in_r²SCAN_eV": -0.02, "final-state_part_in_r²SCAN_eV": -3.35}], "in_r²SCAN": {"bader_charge_without_and_with_the_hole_e": [-1.37, -0.83], "species'_gain_of_bader_electrons_with_the_hole": 0.21, "correction_for_the_hole's_images_already_included_eV": 2.63}}, {"line": "N 1s", "atom": "N3", "which_is": "N in C6H17N2OZr, bonded to 2 C and Zr, and to Zr of the surface", "atoms_like_it_with_itself": 1, "bond_lengths_ang": {"C": [1.48, 1.48], "Zr": [2.21], "surface Zr": [2.45]}, "height_over_the_clean_face's_outermost_heavy_atom_ang": 1.2, "binding_energy_eV": {"r²SCAN": 402.71, "HSE06": 402.82, "PBEsol": 402.88}, "shifts": [{"from": "free Zr(NEtMe)4's N bonded to 2 C and Zr", "eV": {"r²SCAN": 0.06, "HSE06": 0.15, "PBEsol": 0.05}, "initial-state_part_in_r²SCAN_eV": 1.0, "final-state_part_in_r²SCAN_eV": -0.94}], "in_r²SCAN": {"bader_charge_without_and_with_the_hole_e": [-1.3, -1.22], "species'_gain_of_bader_electrons_with_the_hole": 0.22, "correction_for_the_hole's_images_already_included_eV": 2.72}}, {"line": "C 1s", "atom": "C4", "which_is": "C in C6H17N2OZr, bonded to 3 H and N", "atoms_like_it_with_itself": 2, "bond_lengths_ang": {"H": [1.09, 1.09, 1.1], "N": [1.48]}, "height_over_the_clean_face's_outermost_heavy_atom_ang": 1.6, "binding_energy_eV": {"r²SCAN": 290.16, "HSE06": 290.2, "PBEsol": 290.11}, "shifts": [{"from": "free Zr(NEtMe)4's C bonded to 3 H and N (the mean of 4 such atoms, at 290.77 eV in r²SCAN, which lie from 290.72 to 290.89)", "eV": {"r²SCAN": -0.61, "HSE06": -0.6, "PBEsol": -0.64}, "initial-state_part_in_r²SCAN_eV": 0.43, "final-state_part_in_r²SCAN_eV": -1.04}], "in_r²SCAN": {"bader_charge_without_and_with_the_hole_e": [0.28, -0.81], "species'_gain_of_bader_electrons_with_the_hole": 0.15, "correction_for_the_hole's_images_already_included_eV": 2.73}}, {"line": "N 1s", "atom": "N5", "which_is": "N in C6H17N2OZr, bonded to 2 C and Zr", "atoms_like_it_with_itself": 1, "bond_lengths_ang": {"C": [1.45, 1.45], "Zr": [2.09]}, "height_over_the_clean_face's_outermost_heavy_atom_ang": 3.2, "binding_energy_eV": {"r²SCAN": 402.35, "HSE06": 402.39, "PBEsol": 402.54}, "shifts": [{"from": "free Zr(NEtMe)4's N bonded to 2 C and Zr", "eV": {"r²SCAN": -0.3, "HSE06": -0.29, "PBEsol": -0.29}, "initial-state_part_in_r²SCAN_eV": 0.46, "final-state_part_in_r²SCAN_eV": -0.76}], "in_r²SCAN": {"bader_charge_without_and_with_the_hole_e": [-1.32, -1.22], "species'_gain_of_bader_electrons_with_the_hole": 0.22, "correction_for_the_hole's_images_already_included_eV": 2.95}}, {"line": "C 1s", "atom": "C6", "which_is": "C in C6H17N2OZr, bonded to 2 H, N and C", "atoms_like_it_with_itself": 2, "bond_lengths_ang": {"H": [1.1, 1.1], "N": [1.45], "C": [1.52]}, "height_over_the_clean_face's_outermost_heavy_atom_ang": 4.2, "binding_energy_eV": {"r²SCAN": 290.48, "HSE06": 290.53, "PBEsol": 290.52}, "shifts": [{"from": "free Zr(NEtMe)4's C bonded to 2 H, N and C", "eV": {"r²SCAN": -0.29, "HSE06": -0.29, "PBEsol": -0.28}, "initial-state_part_in_r²SCAN_eV": 0.4, "final-state_part_in_r²SCAN_eV": -0.69}], "in_r²SCAN": {"bader_charge_without_and_with_the_hole_e": [0.42, -0.71], "species'_gain_of_bader_electrons_with_the_hole": 0.16, "range_of_the_like_atoms'_initial-state_shifts_from_this_one_eV": [0.0, 0.25], "correction_for_the_hole's_images_already_included_eV": 3.08}}, {"line": "C 1s", "atom": "C7", "which_is": "C in C6H17N2OZr, bonded to 3 H and C", "atoms_like_it_with_itself": 2, "bond_lengths_ang": {"H": [1.09, 1.09, 1.09], "C": [1.52]}, "height_over_the_clean_face's_outermost_heavy_atom_ang": 3.6, "binding_energy_eV": {"r²SCAN": 289.76, "HSE06": 289.78, "PBEsol": 289.77}, "shifts": [{"from": "free Zr(NEtMe)4's C bonded to 3 H and C", "eV": {"r²SCAN": -0.33, "HSE06": -0.32, "PBEsol": -0.32}, "initial-state_part_in_r²SCAN_eV": 0.35, "final-state_part_in_r²SCAN_eV": -0.68}], "in_r²SCAN": {"bader_charge_without_and_with_the_hole_e": [0.04, -1.1], "species'_gain_of_bader_electrons_with_the_hole": 0.11, "range_of_the_like_atoms'_initial-state_shifts_from_this_one_eV": [0.0, 0.11], "correction_for_the_hole's_images_already_included_eV": 3.03}}, {"line": "Zr 3d5/2", "atom": "Zr8", "which_is": "surface Zr bonded to 6 O, and to O of the species", "atoms_like_it_with_itself": 1, "bond_lengths_ang": {"O": [2.06, 2.07, 2.1, 2.18, 2.22, 2.29], "species O": [2.25]}, "height_over_the_clean_face's_outermost_heavy_atom_ang": -1.5, "binding_energy_eV": {"r²SCAN": 186.11, "HSE06": 186.14, "PBEsol": 185.78}, "shifts": [{"from": "the substrate's own line", "eV": {"r²SCAN": 0.0, "HSE06": 0.01, "PBEsol": 0.0}, "initial-state_part_in_r²SCAN_eV": -0.09, "final-state_part_in_r²SCAN_eV": 0.09}], "in_r²SCAN": {"bader_charge_without_and_with_the_hole_e": [2.67, 2.73], "correction_for_the_hole's_images_already_included_eV": 2.41}}, {"line": "O 1s", "atom": "O9", "which_is": "surface O bonded to 3 Zr, and to Zr of the species", "atoms_like_it_with_itself": 1, "bond_lengths_ang": {"Zr": [2.2, 2.22, 2.3], "species Zr": [2.2]}, "height_over_the_clean_face's_outermost_heavy_atom_ang": -1.0, "binding_energy_eV": {"r²SCAN": 534.56, "HSE06": 534.6, "PBEsol": 534.73}, "shifts": [{"from": "the substrate's own line", "eV": {"r²SCAN": -0.1, "HSE06": -0.03, "PBEsol": -0.1}, "initial-state_part_in_r²SCAN_eV": -0.08, "final-state_part_in_r²SCAN_eV": -0.02}], "in_r²SCAN": {"bader_charge_without_and_with_the_hole_e": [-1.36, -0.84], "correction_for_the_hole's_images_already_included_eV": 2.5}}, {"line": "Zr 3d5/2", "atom": "Zr10", "which_is": "surface Zr bonded to 6 O, and to N of the species", "atoms_like_it_with_itself": 1, "bond_lengths_ang": {"O": [2.08, 2.11, 2.14, 2.2, 2.23, 2.24], "species N": [2.45]}, "height_over_the_clean_face's_outermost_heavy_atom_ang": -1.2, "binding_energy_eV": {"r²SCAN": 186.27, "HSE06": 186.33, "PBEsol": 185.93}, "shifts": [{"from": "the substrate's own line", "eV": {"r²SCAN": 0.17, "HSE06": 0.21, "PBEsol": 0.15}, "initial-state_part_in_r²SCAN_eV": 0.2, "final-state_part_in_r²SCAN_eV": -0.03}], "in_r²SCAN": {"bader_charge_without_and_with_the_hole_e": [2.65, 2.67], "correction_for_the_hole's_images_already_included_eV": 2.46}}, {"line": "O 1s", "atom": "O11", "which_is": "surface O bonded to Zr, and to Zr of the species", "atoms_like_it_with_itself": 1, "bond_lengths_ang": {"Zr": [2.09], "species Zr": [1.91]}, "hydrogen_bonds": ["accepted from O, 2.12 Å from the H"], "height_over_the_clean_face's_outermost_heavy_atom_ang": 0.4, "binding_energy_eV": {"r²SCAN": 534.47, "HSE06": 534.43, "PBEsol": 534.63}, "shifts": [{"from": "the substrate's own line", "eV": {"r²SCAN": -0.19, "HSE06": -0.2, "PBEsol": -0.2}, "initial-state_part_in_r²SCAN_eV": -0.19, "final-state_part_in_r²SCAN_eV": 0.0}], "in_r²SCAN": {"bader_charge_without_and_with_the_hole_e": [-1.24, -0.77], "correction_for_the_hole's_images_already_included_eV": 2.63}}], "agreement_of_the_functionals": {"shifts_whose_sign_they_agree_on": 10, "shifts_whose_sign_they_disagree_on": 0, "other_shifts_within_0.1_eV_of_zero_in_one_or_more": 3, "their_mean_span": "0.05 eV, or 7% of the shifts' mean size"}, "clean_face's_top_atoms'_binding_energies_in_r²SCAN_eV": ["O bonded to H and 2 Zr, 0.0 Å deep: 535.68", "O bonded to H and 2 Zr, 0.3 Å deep: 536.22", "Zr bonded to 7 O, 1.2 Å deep: 186.55", "O bonded to 3 Zr, 1.2 Å deep: 534.07", "Zr bonded to 6 O, 1.7 Å deep: 185.88", "O bonded to 4 Zr, 2.6 Å deep: 534.58", "Zr bonded to 7 O, 2.0 Å deep: 186.24", "O bonded to 3 Zr, 1.8 Å deep: 534.34", "O bonded to 3 Zr, 2.8 Å deep: 534.17"], "structure": {"about": "In Å, with z along the outward normal. The atoms with lines are numbered, and the rest of the species and the slab's nearest atoms follow.", "cell_ang": [[11.97, 0.0, 0.0], [-4.981, 11.115, 0.0], [0.0, 0.0, 26.0]], "atoms": ["Zr1 0.00 0.00 0.00", "O2 1.11 -1.71 -0.47", "N3 0.81 2.05 0.00", "C4 -0.36 2.87 0.41", "N5 -0.10 -0.39 2.05", "C6 -1.18 -0.42 3.01", "C7 -2.54 -0.10 2.41", "Zr8 0.91 -1.93 -2.70", "O9 0.47 0.17 -2.14", "Zr10 1.40 2.16 -2.38", "O11 -1.75 0.07 -0.76", "C 1.15 -0.76 2.67", "H -2.81 -0.82 1.64", "H -2.54 0.90 1.95", "H -3.31 -0.11 3.18", "H -0.97 0.28 3.83", "H -1.23 -1.42 3.49", "H 1.42 -0.08 3.49", "H 1.98 -0.74 1.95", "H 1.11 -1.78 3.09", "C 2.58 3.57 0.99", "C 1.87 2.22 1.01", "H 3.33 3.60 1.78", "H 1.87 4.38 1.17", "H 3.06 3.75 0.03", "H 1.43 2.06 2.01", "H 2.61 1.42 0.87", "H -0.17 3.94 0.32", "H -0.63 2.64 1.45", "H -1.22 2.64 -0.22", "H 1.12 -2.52 0.05", "O 0.85 -2.31 -4.72", "O 2.87 -1.32 -2.96", "O 2.42 1.31 -3.98", "H 3.68 1.61 -0.90", "Zr -1.70 0.52 -2.80", "O -0.39 -3.47 -2.09", "O 2.84 3.71 -2.36", "H -2.77 -1.77 -1.03", "O 0.31 3.98 -2.10", "O 2.11 -3.73 -2.41", "O -0.44 2.12 -3.64", "O 3.12 1.06 -1.45", "O -1.19 -1.43 -3.46", "H -3.00 4.03 -0.94", "O -3.68 -0.08 -2.71", "O -2.76 2.36 -2.59", "O -2.69 4.82 -1.39", "O -3.28 -2.49 -1.43", "Zr -1.52 3.98 -3.12", "O -1.33 -5.78 -1.13", "H -1.78 -5.02 -0.75", "Zr 4.04 -3.13 -2.86", "H 4.42 -1.31 -0.78", "Zr 1.57 5.50 -2.80"]}, "run_times": ["the ground state of a slab in VASP, in PBEsol and then r²SCAN and then HSE06, with its answer to a field (152 atoms): 3,521 s on 16 vCPUs (Intel Xeon).", "a core hole of a slab in VASP, in PBEsol and then r²SCAN and then HSE06, 11 runs (152 atoms): 1,593 to 4,201 s each on 16 vCPUs (AMD EPYC, Intel Xeon)."]}